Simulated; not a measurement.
{"formula": "SrNi3(CO3)4", "space_group": "R32", "property": "lattice thermal conductivity", "of": {"temperature_K": 300}, "method": {"name": "the phonons' Boltzmann equation with three-phonon, four-phonon and isotope scattering but none by spins, and wave-like tunnelling between branches, on forces from r²SCAN+U", "program": "The DFT code, phono3py 4.13 and FourPhonon 1.3, with our own scripts for the force constants", "known_error": "In our test of r²SCAN near 300 K on 44 crystals that are bonded in three dimensions, it lay typically 13% above single crystals' measured values and 50% above polycrystals', and one in ten was off by a factor of 2. None of those was a metal or a magnet, or held hydrogen."}, "notes": ["The crystal is taken as perfectly ordered, and any mixing of its elements on one kind of site, as in a solid solution, would usually lower the conductivity, and greatly if their masses differ widely.", "The conductivity is a mean over directions, for the perfect lattice as it is at 0 K, whether or not that survives to this temperature.", "The force constants were fitted to the forces in 70 randomly displaced supercells, with Born charges found by perturbation theory with PBEsol+U, on the crystal as relaxed in that, with a U of 6.2 eV on Ni.", "The strongest bonds set the cubic forces' share, which says little of a loosely held atom.", "The carriers' medians are weighted by the heat that each mode carries, and that of the free path needn't be the product of the other two. These medians follow whichever modes still carry the heat, so more scattering can raise them.", "Branches are counted from the lowest at each wavevector.", "The phonons' mesh has 375 wavevectors, and a listed mode's share of the heat is that of all its equivalent wavevectors together. The modes nearest Γ also stand for the longer waves that the mesh misses, so their shares, and those of the lowest frequencies, depend on the mesh. The four-phonon rates are sampled at random, so the lifetime and share of a mode that is scattered mostly that way can be far off.", "Tunnelling between branches is in the conductivity, and is left out of the shares of the heat and of the medians.", "An element's sites are numbered in the order in which the structure lists them.", "The heat capacity and the diffusivity too are the vibrations' alone.", "Wavevectors q are in the reciprocal axes of the conventional cell.", "The remaining notes are on the crystal's structure and ground state.", "In our tests on oxides of divalent Mn or Ni, the gap in r²SCAN with a U was mostly too narrow, by up to 1.8 eV.", "r²SCAN+U can choose the wrong magnetic order, or give one to a crystal that really has none."], "caution": "The crystal's structure or ground state is in some doubt; see the notes after the results.", "structure": {"cell": {"a": 9.537, "c": 7.835}, "sites": [["Sr", "3a", 0, 0, 0], ["Ni", "9d", 0.5462, 0, 0], ["C", "3b", 0, 0, 0.5], ["C", "9e", 0.4515, 0, 0.5], ["O", "9e", 0.588, 0, 0.5], ["O", "9e", 0.8648, 0, 0.5], ["O", "18f", 0.0123, 0.2118, 0.1899]], "relaxed_in": "r²SCAN+U (U = 2.4 eV on Ni)", "starting_structure": "a calculated one from the Alexandria database"}, "values": {"conductivity_W_per_m_K": 2.7, "conductivity_by_axis_W_per_m_K": {"a": 2.6, "b": 2.6, "c": 3.0}, "isotopically_pure_conductivity_W_per_m_K": 2.7, "conductivity_in_100_nm_grains_W_per_m_K": 2.4, "conductivity_by_axis_within_one_100_nm_grain_W_per_m_K": {"a": 2.3, "b": 2.3, "c": 2.4}, "frequency_below_which_heat_is_carried_in_100_nm_grains_cm-1": {"50%": 86, "90%": 199}, "percent_of_heat_by_the_lowest_three_branches_in_100_nm_grains": 51, "lattice_thermal_diffusivity_mm2_per_s": 1.1, "isochoric_heat_capacity_MJ_per_m3_K": 2.51, "heat_carriers": {"median_free_path_nm": 7.6, "median_speed_km_per_s": 2.6, "median_lifetime_ps": 2.8, "percent_of_heat_capacity_that_carries_half_the_heat": 1.8}, "frequency_below_which_heat_is_carried_cm-1": {"50%": 72, "90%": 189}, "percent_of_heat_by_frequency_cm-1": {"0 to 25": 2, "25 to 50": 29, "50 to 75": 20, "75 to 100": 13, "100 to 125": 12, "125 to 150": 6, "150 to 175": 4, "175 to 200": 5, "200 to 225": 3, "225 to 250": 1, "over 250": 4}, "percent_of_heat_by_branch": {"1": 22, "2": 23, "3": 12, "4": 11, "5": 6, "6": 4, "7 to 60": 23}, "modes_that_carry_the_most_heat": [{"branch": 2, "at": "q = (1/5, 0, 0)", "equivalent_wavevectors": 6, "frequency_cm-1": 31, "speed_km_per_s": 4.0, "lifetime_ps": 12, "percent_of_heat": 4.8}, {"branch": 2, "at": "q = (1/5, 0, 1/5)", "equivalent_wavevectors": 6, "frequency_cm-1": 38, "speed_km_per_s": 3.3, "lifetime_ps": 17, "percent_of_heat": 4.3}, {"branch": 3, "at": "q = (0, 0, 1/5)", "equivalent_wavevectors": 2, "frequency_cm-1": 49, "speed_km_per_s": 5.6, "lifetime_ps": 13, "percent_of_heat": 4.1}, {"branch": 4, "at": "q = (1/5, 0, 0)", "equivalent_wavevectors": 6, "frequency_cm-1": 58, "speed_km_per_s": 6.4, "lifetime_ps": 3.9, "percent_of_heat": 3.9}, {"branch": 1, "at": "q = (0, 1/5, 1/5)", "equivalent_wavevectors": 6, "frequency_cm-1": 38, "speed_km_per_s": 3.1, "lifetime_ps": 13, "percent_of_heat": 2.9}, {"branch": 1, "at": "q = (1/5, 0, 0)", "equivalent_wavevectors": 6, "frequency_cm-1": 21, "speed_km_per_s": 2.6, "lifetime_ps": 14, "percent_of_heat": 2.3}, {"branch": 2, "at": "q = (0, 0, 1/5)", "equivalent_wavevectors": 2, "frequency_cm-1": 28, "speed_km_per_s": 3.4, "lifetime_ps": 18, "percent_of_heat": 2.0}, {"branch": 1, "at": "q = (1/5, 1/5, 1/5)", "equivalent_wavevectors": 12, "frequency_cm-1": 47, "speed_km_per_s": 3.2, "lifetime_ps": 4.8, "percent_of_heat": 1.9}], "heat_capacity_weighted_anharmonic_linewidth_percent_of_frequency": 2.4, "cubic_forces_at_classical_thermal_displacements_percent_of_harmonic": 13, "four_phonon_percent_of_heat_carrying_phonons_scattering": 38, "tunnelling_percent_of_conductivity": 18}, "ground_state": {"method": "r²SCAN+U", "program": "dft", "energy_above_hull_meV_per_atom": 37, "magnetic_order": "ferrimagnetic", "kind_of_order_is_decided_in_this_method": false}, "notes_on_the_results": {"notes": ["The forces are those of the ferrimagnetic state that was calculated, at 0 K. Its spins then have less symmetry than the crystal, so the fit averages the force constants over their domains, and misses the harmonic forces by 0.5%. Heat that the spins carry is left out, and so is their scattering of phonons. That scattering would lower the lattice's part, above all where the spins are disordered. In our test at 300 K, MnF₂, MnO and MnTe, and NiO and Fe₂O₃ with a U, came out at 0.7 to 1.4 times their measured conductivities, but Cr₂O₃ at 3.4 times.", "The conductivity would be 65% higher without four-phonon scattering, and unchanged in the relaxation-time approximation.", "Our own correction for the longest sound waves, which phono3py's mesh samples poorly, gives 11% of the conductivity.", "The grains' walls are taken to scatter every phonon. The conductivity in grains includes 0.50 W/(m K) of tunnelling, which was calculated again with the walls' scattering added to the modes' widths. The values by axis within one grain include tunnelling.", "Tunnelling isn't calculated again for the mean values without four-phonon scattering and with one isotope of each element, but is held at 0.50 W/(m K).", "By the fitted force constants, the lowest optical mode at Γ is 34 cm⁻¹, with 45% of its kinetic energy on O (22% on O3 and 20% on O1), 41% on Sr and 11% on Ni; and the lowest mode of the waves that double the cell, at q = (1/2, 0, 1/2), is 47 cm⁻¹, with 44% of its kinetic energy on Sr, 32% on O (21% on O3) and 20% on Ni. Under 40 cm⁻¹ the fit can be off by tens of cm⁻¹, and can hide a weak instability. A mode can be low because its atoms are heavy, so these shares needn't show which atom is held most loosely.", "A separate calculation of its harmonic spectrum, by frozen waves, found no imaginary mode at its own wavevectors.", "The remaining notes are on the crystal's structure and ground state.", "The magnetic order is undecided, since the lowest states are too close to rank with confidence.", "The gap depends on the order: in r²SCAN+U and on the same k-points, another state, with opposed spins and no net moment, has a gap that is 0.06 eV wider."]}, "run_times": {"this_property": ["Drawing of randomly displaced supercells: 2 s on 4 vCPUs (AMD EPYC).", "r²SCAN+U single point, 74 runs (spin-polarised): from 7 s (60 atoms, 4 k-points) to 51 s (100 atoms, 9 k-points) on 16 vCPUs, summing to 25 min.", "PBEsol+U single point (20 atoms, 54 k-points, spin-polarised): 29 s on 4 vCPUs (Intel Xeon).", "PBEsol+U single point (20 atoms, 200 k-points, spin-polarised): 20 s on 16 vCPUs (AMD EPYC).", "PBEsol+U relaxation (20 atoms, 54 k-points, spin-polarised, 6 steps): 18 s on 16 vCPUs (AMD EPYC).", "PBEsol+U single point with band energies, 3 runs (20 atoms, 200 k-points, spin-polarised): from 21 s (bands at 11 k-points) to 28 s (bands at 43 k-points) on 16 vCPUs (AMD EPYC), summing to 73 s.", "PBEsol+U DFPT permittivity and Born charges with their ground state (20 atoms, 48 k-points, further k-points of its own for the field's response, spin-polarised): 36 s on 16 vCPUs (AMD EPYC).", "phono3py and FourPhonon, phonon Boltzmann transport with three-phonon scattering and randomly sampled four-phonon processes, after a fit of force constants to given forces (20 atoms, 375 three-phonon q-points): 3.3 min on 16 vCPUs (AMD EPYC).", "Together these used 8.4 vCPU-hours."]}}